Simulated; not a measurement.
{"material": "amorphous Al₇₁Na₂₉ oxide", "family": "silicate glasses and oxynitrides", "design": {"base": "Al", "second": "Na", "second_percent": 29, "third": null, "third_percent": 0, "fourth": null, "fourth_percent": 0, "nitrogen": 0}, "nominal_atomic_percent": {"Al": 32.13, "Na": 13.12, "O": 54.75}, "method": "One cell of this glass, which learned potentials quenched from the melt and DFT then relaxed. One cell's values scatter about the glass's. Springs kept the hot anions from pairing. So fast a quench leaves more disorder than a real glass has, and the composition may really crystallise or unmix. VASP then calculated the cells in r²SCAN+rVV10 at one k-point, without spin. A cell counts as relaxed if no force is over 0.15 eV/Å. A learned potential proposes how the ions follow a strain or a field, and directions in which it slides are pinned. That can leave one cell's modulus a fifth too high. The moduli are Voigt's averages, an upper bound. Neighbours are counted within 1.32 times the cation's usual distance to its three nearest anions, and their means are over the cations. The mean bond length averages each kind of bond's median. The formation energy is from the elements' crystals and molecules, whose runs had their own cutoff and k-meshes, with no correction. The electrons' responses are plain r²SCAN's. The spectrum is of independent electrons on a finer mesh, with the empty bands raised by HSE06's shift. Tauc's line is fitted where α is 30,000 to 200,000 per cm, and no gap is given where it ends well below the cells' lowest transitions. The index is at 633 nm, from ε∞ in a finite field, with that spectrum's dispersion.", "check_against_measurements": {"summary": "Against measurements on dense films and bulk glasses of oxides and oxynitrides, this method's mean error, and its root-mean-square error in a change, were: density 1% low and 5% (45 cases); Young's modulus 18% low and 21% (29 cases); index 1% high and 3% (34 cases); dielectric constant κ 3% low and 37% (76 cases); Tauc gap 13% low and 23% (31 cases, and 1 with no value). Over amorphous materials of all sorts, they were 1% high and 2% for 50 bond lengths, and 1% high and 13% for 53 coordination numbers. No formation energy or thermal conductivity was compared.", "properties": {"density": {"bar": "met", "least_change_taken_as_resolved": "12%"}, "Young's modulus": {"bar": "missed, with an error in a change of 21% (23% among films), against a bar of 11% and 64% for predicting no change", "least_change_taken_as_resolved": "26%"}, "refractive index": {"bar": "missed, with an error in a change of 4.1% among films, against a bar of 3.5% and 19% for predicting no change", "least_change_taken_as_resolved": "7%"}, "dielectric constant κ": {"bar": "missed, with an error in a change of 37% (45% among films), against a bar of 15% and 90% for predicting no change", "least_change_taken_as_resolved": "45%"}, "Tauc gap": {"bar": "missed, with an error in a change of 23%, against a bar of 9% and 39% for predicting no change", "least_change_taken_as_resolved": "26%"}, "mean bond length": {"bar": "missed, with an error in a change of 2.7% among films, against a bar of 2% and 22% for predicting no change", "least_change_taken_as_resolved": "4%"}, "mean coordination number": {"bar": "missed, with an error in a change of 13% (15% among films), against a bar of 10% and 69% for predicting no change", "least_change_taken_as_resolved": "17%"}}}, "atoms_in_the_cell": {"Al": 33, "Na": 13, "O": 56}, "density_g_per_cm3": 2.751, "youngs_modulus_gpa": 98.663, "mean_coordination": 4.543, "mean_bond_length_angstrom": 1.983, "formation_energy_ev_per_atom": -2.963, "static_dielectric_constant": 7.596, "refractive_index": 1.594, "tauc_gap_ev": 5.109, "bulk_modulus_gpa": 71.168, "shear_modulus_gpa": 38.876, "electronic_dielectric_constant": 2.501, "hse06_gap_between_levels_at_gamma_ev": 4.93, "failures": [], "structure_from_the_learned_potential": {"cubic_cell_side_angstrom": 10.808, "positions_angstrom": {"Al": [[7.708, 10.078, 0.639], [4.707, 5.599, 9.16], [3.007, 4.988, 5.966], [6.788, 7.322, 9.628], [3.845, 3.168, 0.377], [7.191, 5.763, 7.168], [10.422, 9.605, 0.211], [4.437, 0.423, 8.13], [9.784, 10.535, 5.891], [4.645, 10.72, 0.539], [0.735, 8.514, 4.715], [3.799, 9.597, 5.324], [5.644, 6.978, 4.456], [3.888, 8.074, 9.98], [0.756, 3.721, 10.625], [9.732, 0.216, 8.982], [9.587, 3.491, 8.373], [0.625, 5.476, 4.687], [9.12, 3.735, 5.799], [7.76, 4.916, 0.047], [6.584, 2.051, 1.65], [1.318, 5.571, 8.113], [1.603, 0.48, 4.23], [8.853, 2.494, 0.12], [2.696, 5.845, 0.927], [3.361, 5.368, 3.259], [4.681, 3.407, 7.741], [8.024, 1.581, 4.122], [10.063, 10.773, 2.619], [5.8, 8.339, 1.501], [2.216, 10.531, 9.64], [1.614, 1.259, 1.272], [10.701, 6.58, 10.561]], "Na": [[1.432, 9.763, 7.247], [6.537, 10.048, 3.801], [6.342, 2.076, 9.671], [4.68, 2.012, 4.797], [2.128, 8.798, 1.931], [1.409, 2.206, 7.067], [6.455, 8.772, 6.873], [9.639, 8.192, 8.003], [3.55, 7.799, 7.254], [9.359, 7.338, 2.176], [10.735, 3.208, 2.983], [9.049, 6.903, 5.211], [7.538, 1.366, 6.907]], "O": [[5.123, 8.594, 4.833], [3.153, 5.631, 7.838], [10.325, 3.098, 0.813], [7.7, 1.127, 0.528], [4.259, 8.765, 0.733], [0.26, 7.016, 3.977], [8.31, 0.042, 4.969], [2.314, 8.627, 5.479], [9.391, 1.48, 3.063], [0.247, 8.062, 0.616], [3.642, 4.443, 1.645], [6.128, 7.231, 2.77], [9.092, 10.587, 7.488], [7.45, 3.534, 1.153], [1.236, 5.507, 6.349], [3.538, 3.39, 6.416], [3.521, 6.375, 10.342], [2.11, 4.622, 4.22], [0.474, 10.281, 9.457], [2.824, 6.753, 2.375], [6.484, 1.553, 3.282], [0.195, 0.218, 1.108], [4.942, 1.85, 0.885], [0.579, 0.529, 5.663], [10.264, 8.818, 5.871], [0.606, 9.88, 3.498], [5.14, 10.722, 9.675], [7.678, 7.171, 8.166], [6.307, 5.745, 10.305], [8.298, 3.747, 9.632], [3.31, 0.179, 4.423], [5.432, 1.839, 7.678], [4.48, 10.033, 6.885], [8.971, 9.62, 1.851], [0.367, 6.783, 8.889], [1.096, 5.361, 0.407], [6.889, 6.542, 5.61], [9.977, 2.668, 6.879], [5.157, 7.506, 8.884], [8.68, 4.806, 7.166], [9.964, 4.605, 4.562], [0.503, 4.082, 8.885], [1.592, 1.648, 2.936], [4.328, 3.771, 9.566], [2.75, 0.865, 8.45], [8.918, 9.92, 10.109], [5.73, 4.883, 7.74], [2.124, 2.662, 0.25], [7.023, 8.364, 0.196], [2.793, 0.104, 0.523], [6.08, 10.162, 1.589], [9.679, 1.863, 9.408], [9.084, 6.054, 0.229], [4.283, 5.772, 4.734], [7.755, 2.869, 5.23], [2.724, 8.955, 9.122]]}}, "structure_relaxed_by_dft": {"cubic_cell_side_angstrom": 10.796, "positions_angstrom": {"Al": [[7.691, 10.065, 0.63], [4.698, 5.595, 9.144], [3.005, 4.978, 5.954], [6.778, 7.315, 9.615], [3.844, 3.164, 0.373], [7.188, 5.755, 7.163], [10.396, 9.596, 0.221], [4.439, 0.423, 8.116], [9.767, 10.521, 5.888], [4.641, 10.71, 0.537], [0.734, 8.503, 4.703], [3.801, 9.585, 5.316], [5.648, 6.959, 4.451], [3.88, 8.067, 9.959], [0.756, 3.718, 10.615], [9.719, 0.214, 8.971], [9.572, 3.484, 8.369], [0.627, 5.469, 4.675], [9.107, 3.725, 5.797], [7.745, 4.917, 0.058], [6.574, 2.044, 1.652], [1.314, 5.568, 8.102], [1.608, 0.483, 4.231], [8.839, 2.496, 0.125], [2.692, 5.848, 0.926], [3.365, 5.356, 3.251], [4.677, 3.402, 7.73], [8.007, 1.578, 4.124], [10.063, 10.773, 2.61], [5.787, 8.326, 1.5], [2.21, 10.518, 9.625], [1.616, 1.264, 1.268], [10.684, 6.577, 10.554]], "Na": [[1.423, 9.747, 7.237], [6.515, 10.042, 3.802], [6.333, 2.076, 9.663], [4.688, 2.012, 4.802], [2.128, 8.797, 1.925], [1.412, 2.208, 7.068], [6.478, 8.78, 6.85], [9.629, 8.204, 8.009], [3.563, 7.785, 7.229], [9.364, 7.337, 2.193], [10.72, 3.208, 2.982], [9.059, 6.879, 5.241], [7.55, 1.372, 6.923]], "O": [[5.122, 8.572, 4.833], [3.149, 5.62, 7.832], [10.315, 3.093, 0.814], [7.686, 1.125, 0.526], [4.25, 8.76, 0.724], [0.25, 7.008, 3.969], [8.287, 0.041, 4.974], [2.31, 8.622, 5.469], [9.376, 1.483, 3.064], [0.256, 8.057, 0.615], [3.644, 4.441, 1.637], [6.127, 7.217, 2.765], [9.078, 10.559, 7.482], [7.433, 3.528, 1.156], [1.237, 5.51, 6.338], [3.528, 3.378, 6.41], [3.519, 6.37, 10.329], [2.109, 4.615, 4.212], [0.468, 10.271, 9.446], [2.823, 6.749, 2.378], [6.47, 1.545, 3.283], [0.198, 0.226, 1.098], [4.937, 1.846, 0.881], [0.577, 0.525, 5.66], [10.253, 8.807, 5.86], [0.605, 9.873, 3.492], [5.145, 10.721, 9.662], [7.675, 7.161, 8.158], [6.292, 5.739, 10.292], [8.29, 3.756, 9.628], [3.316, 0.18, 4.413], [5.437, 1.837, 7.665], [4.48, 10.019, 6.875], [8.976, 9.618, 1.832], [0.35, 6.772, 8.878], [1.094, 5.358, 0.405], [6.895, 6.53, 5.605], [9.953, 2.648, 6.877], [5.15, 7.497, 8.865], [8.675, 4.796, 7.164], [9.954, 4.594, 4.564], [0.504, 4.073, 8.873], [1.574, 1.645, 2.935], [4.332, 3.764, 9.554], [2.75, 0.861, 8.435], [8.901, 9.906, 10.091], [5.724, 4.88, 7.73], [2.125, 2.66, 0.244], [7.006, 8.362, 0.19], [2.789, 0.104, 0.518], [6.07, 10.151, 1.59], [9.646, 1.859, 9.399], [9.07, 6.055, 0.243], [4.287, 5.754, 4.73], [7.736, 2.866, 5.231], [2.72, 8.946, 9.096]]}}, "run_times": ["melt and quench on the learned potential PET-MAD-S 1.6 (with VASP's single points, to correct its pressure), 6 runs (97 to 102 atoms): 6,674 to 14,205 s each on 4 vCPUs (AMD EPYC).", "r²SCAN+rVV10 relaxation in VASP, 6 runs (97 to 102 atoms): 423 to 806 s each on 16 vCPUs (AMD EPYC).", "r²SCAN response to a field in VASP, 4 runs (97 to 102 atoms): 580 to 1,418 s each on 16 vCPUs (AMD EPYC, Intel Xeon).", "r²SCAN+rVV10 force constants in VASP, 4 runs (97 to 102 atoms): 697 to 1,181 s each on 16 vCPUs (AMD EPYC, Intel Xeon).", "r²SCAN+rVV10 elastic constants in VASP, 6 runs (97 to 102 atoms): 1,290 to 1,958 s each on 16 vCPUs (AMD EPYC, Intel Xeon).", "HSE06 levels in VASP, 4 runs (97 to 102 atoms): 115 to 152 s each on 16 vCPUs (AMD EPYC, Intel Xeon).", "r²SCAN optical spectrum in VASP, 4 runs (97 to 102 atoms): 478 to 687 s each on 16 vCPUs (AMD EPYC)."]}